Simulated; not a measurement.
{"formula": "Ag2ZnGa3", "space_group": "Pmm2", "property": "optical response and colour of a metal", "method": {"name": "r²SCAN", "program": "dft", "known_error": "In our tests on 21 metals, its reflectance near 633 nm missed the measured one by 4 percentage points in the median, but by 19 to 28 in copper, TiN and AuAl₂, and in an earlier test by 38 in VN."}, "notes": ["The spectrum is that of independent particles, without local fields or spin–orbit coupling. The free electrons' damping isn't calculated, but taken as 0.1 eV. The transitions between bands are smeared by 0.1 eV, and their lifetimes, which would smooth peaks and dips, are left out.", "A reflectance is a flat surface's at normal incidence, and the colour is that of its mirror reflection in daylight. They and ε are means over polarisations. The film is free-standing and has that mean ε, and the sunlight is AM1.5G. The sphere is far smaller than the wavelength, and a value for a range is a mean over photon energy.", "r²SCAN puts the filled d bands of Ag too high, so any transitions from them begin too low, in a true metal by some tenths of an eV.", "The lowest plasmon is taken as the first energy at which ε₁ rises through zero with an ε₂ under 2, or under 5 if that zero is sharp. The strongest peak of energy loss can lie far higher. Over 8 eV ε₁ often grazes zero, so the plasmon can be many eV wide, and another zero could have counted. Its energy hasn't been tested against measurement."], "structure": {"cell": {"a": 2.795, "b": 4.243, "c": 8.806}, "sites": [["Ag", "1a", 0, 0, 0], ["Ag", "1b", 0, 0.5, 0.4333], ["Zn", "1c", 0.5, 0, 0.307], ["Ga", "1c", 0.5, 0, 0.6156], ["Ga", "1d", 0.5, 0.5, 0.1286], ["Ga", "1d", 0.5, 0.5, 0.8023]], "relaxed_in": "r²SCAN", "starting_structure": "a calculated one from the Alexandria database"}, "values": {"unscreened_plasma_energy_of_free_electrons_eV": 7.62, "least_unscreened_plasma_energy_over_polarisations_eV": 7.43, "polarisation_of_plasmon_and_onset": "none, as they are those of the mean ε", "lowest_plasmon_eV": 12.48, "interband_onset_eV": null, "reflectance_percent": {"450 nm": 81, "550 nm": 83, "633 nm": 83, "650 nm": 83}, "permittivity_at_633_nm": {"ε1": -31, "ε2": 21}, "interband_ε2": {"0.5 eV": 168, "0.75 eV": 116, "1 eV": 62, "1.25 eV": 44, "1.5 eV": 32, "2 eV": 19, "3 eV": 8.3, "5 eV": 2.8}, "plasmonic_quality_−ε1/ε2_at_633_nm": 1.5, "colour_CIELAB": {"L*": 93, "a*": 0, "b*": 1, "C*": 1}, "sunlight_absorbed_by_an_opaque_piece_percent": 16, "daylight_through_a_10_nm_film_percent": 17, "width_of_hyperbolic_range_eV": 0.0, "absorption_of_a_small_sphere_in_water_um2_per_um3": {"400 to 700 nm": 7.2, "700 to 1350 nm": 1.6}, "mean_interband_ε2_from_800_to_2500_nm": 81}, "ground_state": {"method": "r²SCAN", "program": "dft", "energy_above_hull_meV_per_atom": 138, "magnetic_order": "none"}, "notes_on_the_results": {"notes": ["The free electrons' plasma energy is 7.62 eV (7.4 along a, 7.4 along b and 8.0 along c). With the transitions between bands, the lowest plasmon lies at 12.48 eV, where the mean ε₁ rises through zero and ε₂, with the free electrons' part, is 0.76.", "Up to 8 eV, the mean ε₂ of the transitions between bands has a local peak of 175 at 0.6 eV. It is already over 1 at 0.3 eV, the lowest energy that is looked at, so no onset is given. A clear window, in which it stays under 1 just above the plasmon, is looked for only where the plasmon lies under 5 eV.", "At 633 nm, by axis, ε is −34 + 16i along a, −22 + 28i along b and −36 + 20i along c. Depending on the polarisation, it reflects 87% along a, 75% along b and 86% along c, a contrast of 12 points.", "The absorption of a small sphere of it in water has no strong, clear peak between 0.5 and 5 eV, but rises to 176 μm² per μm³ by 5 eV. The sphere's plasmon needs ε₁ near −3.5 and a small ε₂."]}, "run_times": {"this_property": ["r²SCAN single point with independent-particle optics (6 atoms, 576 k-points, 288-point k-mesh for the optics, 78 bands, k·p interpolation between the k-points): 2.0 min on 4 vCPUs (Intel Xeon)."]}}